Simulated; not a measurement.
{"formula": "Li2Sr2UTe5", "space_group": "C2/m", "property": "altermagnetism and spin splitting", "method": {"name": "r²SCAN+rVV10", "program": "dft", "known_error": "Its classing of a given order agreed with a second analysis for all 137 antiferromagnets in our tests, so it is as sure as the calculated order and structure."}, "notes": ["The values leave out spin–orbit coupling.", "The remaining notes are on the crystal's structure and ground state.", "A partly filled 5f shell has several states in r²SCAN, and a calculation can end in one that is up to 0.1 eV per atom above the lowest, with another gap and another ranking of the magnetic orders.", "The moments on uranium are the spins alone, without the orbital moment, which opposes the spin and is usually as large or larger. The real moments on uranium, and their order, may be quite different, or they may vanish.", "The ground state's two gaps alone don't show whether spin–orbit coupling has inverted the bands.", "With spin–orbit coupling a gap in r²SCAN+rVV10 is usually too narrow, unless the bands are inverted, so it needn't be nearer the real one than the gap without.", "r²SCAN+rVV10 can choose the wrong magnetic order, or give one to a crystal that really has none."], "caution": "The crystal's structure or ground state is in some doubt; see the notes after the results.", "values": {"is_altermagnet": false, "largest_spin_moment_within_a_sphere_μB": 2.21}, "structure": {"cell": {"a": 14.839, "b": 4.48, "c": 10.984, "beta": 120.46}, "sites": [["Li", "4i", 0.4129, 0, 0.6633], ["Sr", "4i", 0.1648, 0, 0.7296], ["U", "2a", 0, 0, 0], ["Te", "2d", 0, 0.5, 0.5], ["Te", "4i", 0.1775, 0, 0.3008], ["Te", "4i", 0.3876, 0, 0.0696]], "relaxed_in": "r²SCAN+rVV10", "starting_structure": "a calculated one, made by putting other elements into a structure from the Materials Project or the Crystallography Open Database and relaxing it with the learned potential PET-OMat"}, "ground_state": {"method": "r²SCAN+rVV10", "program": "dft", "energy_above_hull_meV_per_atom": 39, "magnetic_order": "antiferromagnetic"}, "notes_on_the_results": {"notes": ["In the calculated order, spins are parallel out to 8.96 Å, and opposed in all of the U–U pairs at 9.90 Å and in none at 10.01 Å. The real crystal's pattern can be another.", "It isn't an altermagnet, since a translation takes one spin's atoms to the other's, which makes the two spins' bands the same at every k-point. None of the orders that were searched is one.", "The remaining notes are on the crystal's structure and ground state.", "In r²SCAN+rVV10, a gap as narrow as this crystal's is often half the real one, or less."]}}